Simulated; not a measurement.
{"formula": "ErCl3", "space_group": "C2/m", "property": "relaxed structure and ground state", "method": {"name": "vdW-DF-cx", "program": "VASP 6.6.1", "in_general": "The crystal is relaxed with density functional theory in VASP, a plane-wave PAW code, using vdW-DF-cx, a nonlocal van der Waals functional, with spin. DFT starts from a learned potential's guess (PET-MAD or PET-OMat) where that lies near the starting structure, and from the starting structure too where the guess goes far. A few collinear magnetic orders are tried wherever a moment survives, and the relaxation keeps the starting symmetry unless such an order lowers it. All this is at 0 K, for perfectly ordered crystals, without zero-point energy, spin–orbit coupling or a Hubbard U. VASP gives the energies, forces and stresses, and our own optimiser moves the atoms and the cell, with the stress corrected for the finite cutoff.", "caveats": ["Holding 4f in the core can leave false steps in formation energy against La and Lu, which keep it in the valence. We haven't measured them in vdW-DF-cx. A frozen 4f shell overstates the lanthanides' contraction. In our r²SCAN tests against measured cells, insulators' volumes were typically 2% too large with Pr or Nd and 1 to 2% too small with Dy to Tm, against 0.5% too large with Y, La or Lu.", "Our PAW files hold the 4f electrons of Er in the core, as those of a trivalent ion, so its 4f moments and levels are left out unless a method treats that shell by name."]}, "notes": ["Er is calculated as trivalent, with its 4f electrons held in the core, so their moment and levels are left out.", "Holding 4f in the core can leave false steps in formation energy against La and Lu, which keep it in the valence. We haven't measured them in vdW-DF-cx. A frozen 4f shell overstates the lanthanides' contraction. In our r²SCAN tests against measured cells, insulators' volumes were typically 2% too large with Pr or Nd and 1 to 2% too small with Dy to Tm, against 0.5% too large with Y, La or Lu."], "structure": {"cell": {"a": 6.742, "b": 11.654, "c": 6.481, "beta": 110.22}, "sites": [["Er", "4g", 0, 0.1664, 0], ["Cl", "4i", 0.2181, 0, 0.2442], ["Cl", "8j", 0.2418, 0.1789, 0.7611]], "relaxed_in": "vdW-DF-cx", "starting_structure": "a measured one from the Crystallography Open Database", "before_relaxation": {"space_group": "C2/m", "cell": {"a": 6.804, "b": 11.746, "c": 6.319, "beta": 110.85}, "sites": [["Er", "4g", 0, 0.1662, 0], ["Cl", "4i", 0.2199, 0, 0.2475], ["Cl", "8j", 0.2411, 0.1776, 0.7537]]}}, "values": {"volume_Å3_per_atom": 29.86, "density_g_per_cm3": 3.8, "formation_energy_eV_per_atom": -2.449, "band_gap_eV": 4.81, "least_direct_gap_eV": 4.86, "magnetic_order_without_4f_moments": "none"}, "measured": ["Measured at an unlisted temperature: a = 6.804 Å, b = 11.746 Å, c = 6.319 Å and β = 110.85° (European Physical Journal B, 2000; COD 6000034). The relaxed volume is 1.2% larger. In the measured cell, the relaxed fractional coordinates put every atom within 0.05 Å of its measured place."], "notes_on_the_results": {"notes": ["Relaxed ErCl₃: space group C2/m, 8 atoms in the primitive cell, 29.86 Å³ per atom, 3.80 g/cm³", "Neighbours: Er has 6 Cl at 2.61 Å [ErCl₆ octahedron, angles 84 to 94°]. Cl1 has 2 Er at 2.61 Å (96° apart). Cl2 has 2 Er at 2.61 Å (96° apart). The shortest Er–Er distance is 3.88 Å.", "The strongest bonds, judged by their lengths, form layers, and the shortest contact between those is Cl–Cl at 3.80 Å.", "DFT ends in this structure both from the starting structure and from a learned potential's guess.", "Formation energy: −2.449 eV per atom, from hcp Er (space group P6_3/mmc) and Cl₂ molecules.", "Magnetism: no moments survive from a start with parallel spins. Er's 4f moment is left out, since its 4f electrons are held in the core.", "Band gap (vdW-DF-cx): 4.81 eV, indirect, from Γ to the zone-boundary point k = (0, 1, 0). The least direct gap is 4.86 eV, at the zone-boundary point k = (0, 1, 0). Here k is in the reciprocal axes of the conventional cell."]}, "run_times": {"this_calculation": ["VASP, vdW-DF-cx single point, 2 runs (8 atoms, 3×3×3 k-mesh, spin-polarised, light settings): 47 to 52 s each on 16 vCPUs (AMD EPYC).", "The learned potential PET-OMat, finite-difference Hessian to precondition DFT's relaxation, 4 runs (8 atoms): 8 to 12 s each on 4 vCPUs (AMD EPYC), summing to 38 s.", "VASP, vdW-DF-cx relaxation, 4 runs (8 atoms): from 86 s (20 k-points, 3 steps) to 4.3 min (3×3×3 k-mesh, 8 steps) on 16 vCPUs, summing to 11 min.", "VASP, vdW-DF-cx single point with band energies (8 atoms, 36 k-points, bands at 109 k-points): 1.8 min on 16 vCPUs (AMD EPYC).", "Together these used 3.8 vCPU-hours."]}}